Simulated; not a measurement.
{"material": "amorphous SiO₂/largely crystalline HfO₂ with an oxide layer of 50% W and 50% Zr", "family": "dipole layers between amorphous silica and largely crystalline hafnia", "design": {"dopant": "W", "codopant": "Zr", "share": 50}, "added_cations_1e14_per_cm2": {"W": 3.63, "Zr": 3.63}, "method": "Learned potentials made this structure. NEP89 quenched the two films, and PET-MAD relaxed them, and then, with every mass set to 25 u, melted the middle of the stack at 5000 K, held it at 3200 K for 4.5 ps, cooled it to 1400 K in 9 ps and then to 100 K, and relaxed it. r²SCAN at 500 eV (PAW, Γ point, dipole correction) then relaxed it for up to 12 steps, towards 0.12 eV/Å. Atoms tagged 0 stayed where the potentials put them, and those tagged 2 moved as one body. The undoped stacks' and crystalline oxides' values were calculated beforehand in the DFT code, with the same PAW files. A threshold shift is the vacuum step of a blank, which is the same stack with a layer of HfO₂, less this stack's.", "check_against_measurements": "This method missed its check: for six elements, differences between mean shifts were 0.32 V off, where 0.25 was allowed and predicting no change gives 0.44. That supports a large change's direction, and not its size. The other quantities are unchecked. No measured shift was compared for W. No measured shift was compared for Zr.", "limits": "There is no silicon channel, gate metal or fixed charge, and the layer was put at the interface by hand. The potentials have no explicit long-range electrostatics. PET-MAD's energies favour large dipoles more than r²SCAN's do, so it probably exaggerates differences between layers. The slab's free faces can set its gap. The melt's height is fixed by an assumed volume for each oxide, which the added thickness mostly repeats.", "note": "This is one small glass. Its step scatters from glass to glass by 0.6 to 1.2 V, depending on the layer, so only the mean of many is a prediction. A state's shares are as the DFT code divides it among the atoms, and another division would give other shares.", "zero_of_the_shifts": "The blank only adds HfO₂ to HfO₂, which should shift nothing, yet its vacuum step lies 0.26 ± 0.05 V from that of the stack with no layer, for an unknown cause. So the zero of these shifts is unsure by about that much, and those from the blank were mostly more negative than the measured ones. This layer's mean shift is negative from the blank and positive from the stack with no layer, so the calculation doesn't show which way it moves a threshold.", "threshold_shift_of_all_cells_V": {"mean": -0.053, "standard_error": 0.065, "cells": 128, "mean_from_the_stack_with_no_layer": 0.211}, "r2SCAN": {"vacuum_step_hafnia_less_silica_eV": -0.432, "slab_gap_eV": 2.874, "highest_filled_state_shares": {"O": 0.95, "Si": 0.0, "Hf": 0.04, "W": 0.0, "Zr": 0.0}, "lowest_empty_state_shares": {"O": 0.38, "Si": 0.0, "Hf": 0.01, "W": 0.48, "Zr": 0.12}, "threshold_shift_V": -0.484, "largest_force_left_eV_per_angstrom": 0.061, "dopants": {"W": {"effective_coordination_number": 4.19, "oxygen_bond_angstrom": 1.809, "share_of_its_oxygens_on_Si": 0.0, "share_of_its_oxygens_on_Hf": 0.25}, "Zr": {"effective_coordination_number": 5.58, "oxygen_bond_angstrom": 2.109, "share_of_its_oxygens_on_Si": 0.15, "share_of_its_oxygens_on_Hf": 0.45}}, "Si_O_Si_bridges": 47, "oxygens_on_one_Si": 2, "O_O_bonds": 0}, "structure_from_the_learned_potentials": {"cell_angstrom": [10.5, 10.5, 31.0], "elements": "O O O O O O O O O O Si O O Si O Si O Si Si Si O O Si O Si Si O O O O O O O O O Si Si Si Si O O O O Si Si Si Si O O O O O O Si O Si Si Si O Si Si O O O Si O O O O O O O O O Hf O O Hf O O O O Hf Hf O Hf Hf O O O O O O O Hf Hf Hf O O O Hf O O O O Hf O O O O O Hf Hf O O O O Hf O O O Hf Hf O O Hf Hf O O O Hf O Hf O O Hf Hf O Hf O Hf O O O O O O O O W O W O Zr O O O O O O Zr O Zr O O O Zr W O O O W", "tags": "1111110101100110011011001100011111101000000011001010110101000101010000002122121222221111211211111221122111122212122222112121221122222111112122111111111111111111111111111111", "positions_angstrom": [[2.254, 4.957, 12.575], [4.676, 3.947, 12.512], [9.579, 10.379, 11.416], [1.414, 0.435, 10.316], [9.852, 4.45, 11.191], [0.062, 3.915, 13.663], [4.453, 9.65, 7.217], [9.856, 0.835, 14.032], [8.537, 1.467, 6.768], [8.692, 6.739, 11.525], [3.815, 5.312, 12.247], [7.376, 3.233, 5.455], [0.946, 4.693, 7.457], [4.002, 2.468, 12.68], [5.794, 0.022, 10.989], [6.876, 3.673, 9.379], [5.668, 2.308, 6.98], [5.922, 0.065, 12.595], [1.842, 1.968, 10.622], [7.638, 4.477, 6.496], [7.435, 4.785, 10.376], [6.96, 2.125, 9.893], [7.037, 1.801, 6.241], [3.736, 7.984, 9.276], [9.289, 3.759, 12.55], [10.419, 10.322, 10.011], [4.227, 7.091, 6.869], [0.634, 2.072, 7.049], [2.06, 8.692, 7.35], [9.489, 6.65, 14.205], [4.538, 0.222, 15.828], [3.92, 5.77, 10.695], [7.474, 0.148, 13.045], [0.977, 2.57, 11.852], [8.126, 4.734, 13.146], [10.15, 5.696, 7.481], [8.364, 6.379, 13.114], [1.544, 3.213, 7.786], [5.978, 0.838, 9.628], [6.539, 0.26, 5.864], [0.088, 8.867, 9.183], [5.784, 6.479, 8.846], [7.687, 3.846, 7.994], [4.573, 2.698, 8.106], [5.57, 7.631, 12.741], [4.768, 6.957, 9.992], [0.469, 8.68, 7.601], [9.09, 5.178, 6.356], [5.705, 7.625, 11.134], [5.279, 3.87, 9.021], [5.307, 9.169, 13.189], [10.352, 9.984, 6.825], [3.348, 2.058, 11.24], [8.974, 0.748, 12.702], [9.738, 0.863, 8.956], [1.535, 3.561, 13.015], [5.798, 6.813, 7.239], [8.897, 5.521, 10.444], [4.536, 1.378, 9.062], [9.944, 0.983, 7.355], [3.575, 8.362, 7.687], [6.92, 7.102, 13.524], [6.461, 5.6, 6.41], [3.327, 7.535, 18.502], [6.073, 9.755, 7.08], [8.705, 2.304, 12.268], [9.519, 5.755, 8.974], [6.605, 8.215, 6.928], [3.15, 3.108, 7.446], [6.627, 10.364, 8.496], [1.504, 2.949, 9.374], [10.481, 7.232, 7.084], [4.672, 1.323, 23.727], [4.632, 10.375, 19.982], [1.17, 8.044, 25.117], [1.167, 9.298, 23.534], [1.021, 7.557, 19.867], [6.418, 5.46, 24.016], [4.67, 2.419, 19.882], [1.172, 6.572, 23.729], [6.418, 4.085, 25.487], [8.166, 9.3, 23.534], [9.919, 5.461, 24.017], [4.671, 2.792, 25.118], [6.395, 2.043, 15.58], [1.222, 3.72, 21.493], [6.39, 1.212, 20.187], [9.897, 10.395, 21.826], [8.169, 6.575, 23.727], [6.451, 5.169, 21.84], [2.953, 2.628, 21.729], [1.172, 4.047, 23.537], [8.218, 10.381, 19.866], [8.203, 5.082, 19.934], [2.762, 6.338, 20.082], [9.871, 6.414, 20.252], [1.111, 9.047, 21.356], [2.921, 1.645, 25.544], [2.919, 4.086, 25.495], [1.577, 0.889, 15.656], [8.15, 3.724, 21.414], [9.915, 1.646, 25.544], [2.921, 6.896, 25.545], [2.878, 10.415, 21.899], [9.982, 2.612, 21.485], [6.584, 6.314, 19.974], [8.274, 7.593, 19.82], [6.419, 9.336, 25.492], [8.17, 1.328, 23.718], [4.67, 6.575, 23.725], [2.851, 5.177, 21.862], [9.917, 0.21, 24.018], [4.689, 3.85, 21.391], [6.418, 6.894, 25.544], [9.919, 6.896, 25.543], [4.675, 9.299, 23.532], [4.666, 4.048, 23.536], [2.919, 0.21, 24.017], [9.887, 7.877, 21.718], [4.642, 5.416, 20.002], [1.168, 1.323, 23.734], [4.647, 9.126, 21.487], [4.671, 8.044, 25.116], [6.458, 10.427, 21.856], [2.92, 9.337, 25.486], [8.169, 2.794, 25.113], [2.975, 1.186, 20.223], [6.385, 2.65, 21.69], [8.169, 4.052, 23.531], [6.424, 1.643, 25.541], [8.168, 8.045, 25.118], [9.918, 4.088, 25.488], [6.422, 0.208, 24.016], [4.151, 6.883, 15.874], [6.157, 6.778, 18.046], [0.926, 3.803, 18.111], [8.186, 9.035, 21.338], [3.046, 7.9, 21.346], [1.169, 2.796, 25.121], [6.537, 8.986, 16.05], [2.92, 5.458, 24.021], [9.914, 9.337, 25.489], [9.934, 5.16, 21.891], [6.219, 7.911, 21.194], [4.376, 6.582, 13.11], [7.911, 5.613, 16.124], [0.774, 3.577, 16.107], [8.393, 0.512, 16.323], [2.738, 2.698, 13.722], [6.952, 3.773, 16.121], [2.958, 0.915, 18.068], [6.628, 0.291, 16.379], [2.583, 5.189, 17.76], [9.854, 1.187, 19.984], [1.155, 10.478, 19.944], [6.289, 0.611, 18.043], [8.768, 3.336, 15.607], [2.396, 8.873, 16.604], [1.187, 6.567, 15.995], [8.086, 2.343, 19.878], [9.968, 5.285, 15.75], [5.048, 1.334, 13.131], [6.271, 6.864, 16.188], [10.09, 5.225, 17.797], [1.428, 2.564, 19.721], [1.102, 5.032, 19.919], [10.128, 1.778, 15.877], [2.73, 6.839, 16.923], [5.644, 4.848, 15.528], [10.24, 1.962, 17.928], [6.729, 3.652, 17.799], [2.896, 0.082, 16.53]]}, "structure_after_r2SCAN": {"cell_angstrom": [10.5, 10.5, 31.0], "elements": "O O O O O O O O O O Si O O Si O Si O Si Si Si O O Si O Si Si O O O O O O O O O Si Si Si Si O O O O Si Si Si Si O O O O O O Si O Si Si Si O Si Si O O O Si O O O O O O O O O Hf O O Hf O O O O Hf Hf O Hf Hf O O O O O O O Hf Hf Hf O O O Hf O O O O Hf O O O O O Hf Hf O O O O Hf O O O Hf Hf O O Hf Hf O O O Hf O Hf O O Hf Hf O Hf O Hf O O O O O O O O W O W O Zr O O O O O O Zr O Zr O O O Zr W O O O W", "tags": "1111110101100110011011001100011111101000000011001010110101000101010000002122121222221111211211111221122111122212122222112121221122222111112122111111111111111111111111111111", "positions_angstrom": [[2.264, 4.898, 12.598], [4.683, 3.898, 12.466], [9.559, 10.276, 11.368], [1.407, 0.425, 10.298], [9.848, 4.319, 11.144], [0.074, 3.826, 13.672], [4.453, 9.65, 7.217], [9.884, 0.56, 13.976], [8.537, 1.467, 6.768], [8.795, 6.633, 11.601], [3.817, 5.268, 12.242], [7.376, 3.233, 5.455], [0.946, 4.693, 7.457], [4.016, 2.418, 12.661], [5.786, -0.017, 10.962], [6.876, 3.673, 9.379], [5.668, 2.308, 6.98], [5.915, -0.006, 12.568], [1.842, 1.952, 10.614], [7.638, 4.477, 6.496], [7.44, 4.788, 10.369], [6.958, 2.124, 9.894], [7.037, 1.801, 6.241], [3.736, 7.984, 9.276], [9.328, 3.633, 12.527], [10.418, 10.306, 9.994], [4.227, 7.091, 6.869], [0.634, 2.072, 7.049], [2.06, 8.692, 7.35], [9.437, 6.412, 14.346], [4.542, -0.239, 15.774], [3.894, 5.76, 10.694], [7.466, 0.047, 13.003], [0.989, 2.525, 11.864], [8.142, 4.58, 13.112], [10.15, 5.696, 7.481], [8.391, 6.222, 13.167], [1.544, 3.213, 7.786], [5.978, 0.838, 9.628], [6.539, 0.26, 5.864], [0.088, 8.867, 9.183], [5.784, 6.479, 8.846], [7.687, 3.846, 7.994], [4.573, 2.698, 8.106], [5.606, 7.547, 12.745], [4.758, 6.941, 9.994], [0.469, 8.68, 7.601], [9.09, 5.178, 6.356], [5.717, 7.569, 11.136], [5.279, 3.87, 9.021], [5.34, 9.091, 13.176], [10.352, 9.984, 6.825], [3.347, 2.023, 11.224], [8.976, 0.6, 12.674], [9.738, 0.863, 8.956], [1.56, 3.494, 13.042], [5.798, 6.813, 7.239], [8.93, 5.465, 10.459], [4.536, 1.378, 9.062], [9.944, 0.983, 7.355], [3.575, 8.362, 7.687], [6.935, 6.949, 13.495], [6.461, 5.6, 6.41], [3.252, 7.021, 18.52], [6.073, 9.755, 7.08], [8.761, 2.169, 12.282], [9.519, 5.755, 8.974], [6.605, 8.215, 6.928], [3.15, 3.108, 7.446], [6.627, 10.364, 8.496], [1.504, 2.949, 9.374], [10.481, 7.232, 7.084], [4.621, 0.614, 23.717], [4.608, 9.727, 19.975], [1.119, 7.335, 25.107], [1.116, 8.589, 23.524], [0.972, 6.913, 19.858], [6.368, 4.751, 24.006], [4.638, 1.775, 19.871], [1.121, 5.864, 23.719], [6.367, 3.376, 25.477], [8.115, 8.591, 23.524], [9.868, 4.752, 24.007], [4.62, 2.084, 25.108], [6.372, 1.565, 15.598], [1.196, 3.051, 21.478], [6.345, 0.553, 20.204], [9.842, 9.723, 21.801], [8.118, 5.866, 23.717], [6.402, 4.485, 21.817], [2.915, 1.941, 21.739], [1.122, 3.338, 23.527], [8.171, 9.712, 19.85], [8.156, 4.419, 19.928], [2.723, 5.683, 20.061], [9.822, 5.756, 20.244], [1.067, 8.388, 21.338], [2.87, 0.936, 25.534], [2.868, 3.377, 25.485], [1.582, 0.44, 15.63], [8.113, 3.058, 21.403], [9.864, 0.937, 25.534], [2.87, 6.187, 25.535], [2.83, 9.732, 21.876], [9.962, 1.936, 21.441], [6.535, 5.65, 19.964], [8.22, 6.932, 19.815], [6.368, 8.627, 25.482], [8.119, 0.619, 23.708], [4.619, 5.866, 23.715], [2.806, 4.502, 21.832], [9.866, -0.499, 24.008], [4.646, 3.183, 21.38], [6.367, 6.185, 25.534], [9.868, 6.187, 25.533], [4.625, 8.59, 23.522], [4.616, 3.339, 23.526], [2.868, -0.499, 24.007], [9.84, 7.211, 21.707], [4.593, 4.767, 19.981], [1.118, 0.614, 23.724], [4.602, 8.458, 21.476], [4.62, 7.335, 25.106], [6.416, 9.737, 21.852], [2.869, 8.628, 25.476], [8.118, 2.085, 25.103], [2.94, 0.534, 20.215], [6.342, 1.972, 21.694], [8.119, 3.343, 23.521], [6.373, 0.934, 25.531], [8.118, 7.336, 25.108], [9.867, 3.379, 25.478], [6.371, -0.501, 24.006], [4.107, 6.287, 15.896], [6.07, 6.238, 18.06], [0.87, 3.251, 18.12], [8.131, 8.359, 21.328], [3.009, 7.228, 21.325], [1.118, 2.087, 25.111], [6.509, 8.486, 16.041], [2.869, 4.749, 24.011], [9.864, 8.628, 25.479], [9.881, 4.47, 21.878], [6.161, 7.232, 21.181], [4.393, 6.52, 13.118], [7.874, 5.169, 16.163], [0.731, 3.113, 16.106], [8.372, 0.032, 16.267], [2.768, 2.629, 13.724], [6.94, 3.297, 16.106], [2.95, 0.259, 18.056], [6.613, -0.206, 16.359], [2.528, 4.671, 17.795], [9.792, 0.516, 19.977], [1.107, 9.846, 19.932], [6.28, 0.078, 18.028], [8.748, 2.906, 15.565], [2.426, 8.351, 16.508], [1.133, 6.084, 16.036], [8.034, 1.688, 19.865], [9.906, 4.88, 15.795], [5.053, 1.271, 13.099], [6.218, 6.38, 16.217], [10.046, 4.714, 17.837], [1.472, 1.966, 19.67], [1.044, 4.398, 19.929], [10.127, 1.329, 15.872], [2.69, 6.322, 16.952], [5.673, 4.366, 15.431], [10.2, 1.443, 17.914], [6.697, 3.22, 17.788], [2.896, -0.433, 16.459]]}, "run_times": ["melt and quench of 2 cells with the learned potential PET-MAD, 64 runs (172 atoms): 2,809 to 6,011 s each on 4 vCPUs (AMD EPYC, Intel Xeon).", "r²SCAN relaxation, 128 runs (172 atoms): 131 to 934 s each on 16 vCPUs (AMD EPYC, Intel Xeon).", "HSE06 single point, 4 runs (172 atoms): 763 to 1,164 s each on 16 vCPUs (Intel Xeon)."]}